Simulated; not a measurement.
{"formula": "Ba2AlIr3O12", "space_group": "R-3m", "property": "altermagnetism and spin splitting", "method": {"name": "r²SCAN", "program": "dft", "known_error": "Its classing of a given order agreed with a second analysis for all 137 antiferromagnets in our tests, so it is as sure as the calculated order and structure."}, "notes": ["These values belong to the calculated collinear order, which may well not be the real one, and another order would have others.", "The values leave out spin–orbit coupling.", "The remaining notes are on the crystal's structure and ground state.", "Without a U, r²SCAN can turn an insulating oxide or halide with moments into a metal.", "The magnetic orders were compared without spin–orbit coupling, which is strong on Ir, and can change which is lowest.", "r²SCAN can give a metal moments that are too large, or that the real one lacks, and can choose the wrong order."], "caution": "The crystal's structure or ground state is in some doubt; see the notes after the results.", "structure": {"cell": {"a": 7.112, "c": 16.808}, "sites": [["Ba", "6c", 0, 0, 0.3499], ["Al", "3a", 0, 0, 0], ["Ir", "9d", 0.5, 0, 0.5], ["O", "18h", 0.1249, 0.8751, 0.9396], ["O", "18h", 0.1318, 0.8682, 0.2014]], "relaxed_in": "r²SCAN", "starting_structure": "a calculated one from the Alexandria database"}, "values": {"is_altermagnet": false, "largest_spin_moment_within_a_sphere_μB": 0.87}, "ground_state": {"method": "r²SCAN", "program": "dft", "energy_above_hull_meV_per_atom": 77, "magnetic_order": "antiferromagnetic"}, "notes_on_the_results": {"notes": ["In the calculated order, spins are opposed in 2/3 of the Ir–Ir pairs at 3.56 Å. The real crystal's pattern can be another.", "It isn't an altermagnet, since a translation takes one spin's atoms to the other's, which makes the two spins' bands the same at every k-point. None of the orders that were searched is one.", "The remaining notes are on the crystal's structure and ground state.", "In its magnetic order, a distortion shifts atoms by up to 0.10 Å, which is averaged out in the structure that is given.", "Spin–orbit coupling takes the ground state's density of states at the Fermi level from 0.11 to 0.19 per eV per atom."]}}